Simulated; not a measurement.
{"formula": "Mg3WN4", "space_group": "Pmn2_1", "property": "Seebeck coefficient against doping and temperature", "of": {"carriers": "electrons"}, "method": {"name": "Boltzmann equation at a constant relaxation time, on HSE06's bands with spin–orbit coupling, as our own script fitted them to its levels and r²SCAN's", "program": "The DFT code and BoltzTraP2 26.3.1"}, "notes": ["BoltzTraP2 interpolated the bands from 203 k-points that symmetry leaves distinct, and misses further points near the edges by about 3 meV.", "Each mass is that of one parabolic band with as many electrons and the same conductivity or Seebeck coefficient.", "The values without an axis are for grains of all orientations side by side.", "While one sign of carrier conducts, the coefficient depends on how the relaxation time changes with energy, and not on its length. The second set of values has scattering in proportion to the density of states, which in doped crystals missed measurements by more, nearly always falling short, and sometimes had the wrong sign.", "Doping only moves the Fermi level in the static crystal's bands, which is crude at 10²¹ per cm³. Phonon drag and polarons are left out, and whether the crystal can be so doped or so heated isn't calculated.", "The remaining notes are on the crystal's structure and ground state.", "The gap in r²SCAN is typically 20 to 30% too narrow, by our tests."], "caution": "Some of these results are doubtful; see the notes after them.", "values": {"net_doping_per_cm3": [1e+18, 1e+19, 1e+20, 1e+21], "seebeck_coefficient_microvolt_per_K": {"300 K": [-635, -438, -249, -109], "600 K": [-759, -561, -365, -183], "900 K": [-811, -612, -414, -221]}, "seebeck_coefficient_with_scattering_by_density_of_states_microvolt_per_K": {"300 K": [-543, -346, -159, -9], "600 K": [-665, -466, -270, -92], "900 K": [-734, -536, -338, -150]}, "seebeck_coefficient_by_axis_microvolt_per_K": {"a": {"300 K": [-636, -438, -249, -108], "600 K": [-755, -557, -361, -178], "900 K": [-804, -606, -408, -214]}, "b": {"300 K": [-612, -415, -227, -92], "600 K": [-752, -554, -359, -186], "900 K": [-820, -621, -424, -235]}, "c": {"300 K": [-654, -456, -267, -121], "600 K": [-770, -572, -375, -189], "900 K": [-814, -616, -418, -223]}}, "conductivity_over_relaxation_time_1e18_per_ohm_m_s": {"300 K": [0.014, 0.14, 1.4, 9.4], "600 K": [0.0078, 0.078, 0.77, 6.4], "900 K": [0.0053, 0.053, 0.53, 4.8]}, "conductivity_over_relaxation_time_by_axis_1e18_per_ohm_m_s": {"a": {"300 K": [0.021, 0.21, 2.0, 14], "600 K": [0.011, 0.11, 1.1, 9.0], "900 K": [0.0074, 0.074, 0.73, 6.6]}, "b": {"300 K": [0.01, 0.1, 0.93, 5.3], "600 K": [0.0048, 0.048, 0.47, 3.7], "900 K": [0.0033, 0.033, 0.33, 3.0]}, "c": {"300 K": [0.012, 0.12, 1.2, 9.3], "600 K": [0.0075, 0.075, 0.73, 6.4], "900 K": [0.0053, 0.053, 0.52, 4.8]}}, "fermi_level_above_the_conduction_band_bottom_eV": {"300 K": [-0.12, -0.06, 0.0, 0.09], "600 K": [-0.33, -0.21, -0.09, 0.04], "900 K": [-0.56, -0.39, -0.21, -0.02]}, "conductivity_mass_in_electron_masses": {"300 K": [2.0, 2.0, 2.1, 3.0], "600 K": [3.6, 3.6, 3.7, 4.4], "900 K": [5.3, 5.3, 5.3, 5.9]}, "seebeck_mass_in_electron_masses": {"300 K": [3.0, 3.0, 3.1, 4.0], "600 K": [3.9, 3.9, 3.9, 4.1], "900 K": [3.9, 3.9, 3.9, 3.8]}, "highest_power_factor_over_relaxation_time_1e10_W_per_m_K2_s": {"300 K": 12, "600 K": 21, "900 K": 23}, "doping_at_that_power_factor_per_cm3": {"300 K": 6e+20, "600 K": 1e+21, "900 K": 1e+21}, "seebeck_coefficient_at_that_power_factor_microvolt_per_K": {"300 K": -134, "600 K": -183, "900 K": -221}, "gap_of_these_bands_eV": 4.8}, "structure": {"cell": {"a": 6.734, "b": 5.821, "c": 5.243}, "sites": [["Mg", "2a", 0, 0.1622, 0], ["Mg", "4b", 0.2477, 0.3312, 0.4994], ["W", "2a", 0, 0.8295, 0.4911], ["N", "2a", 0, 0.1361, 0.5978], ["N", "2a", 0, 0.8271, 0.1378], ["N", "4b", 0.2308, 0.6772, 0.5986]], "relaxed_in": "r²SCAN", "starting_structure": "a calculated one from the Open Quantum Materials Database"}, "ground_state": {"method": "r²SCAN", "program": "dft", "energy_above_hull_meV_per_atom": 0, "magnetic_order": "none"}, "notes_on_the_results": {"notes": ["The bands are r²SCAN's, corrected by a fit to HSE06's own levels at 52 k-points. Near the edges the fit misses a point that is left out of it by about 7 meV, on average.", "The bands have a gap of 4.80 eV, against a gap of 4.06 eV in r²SCAN with spin–orbit coupling.", "Within 0.3 eV of their bottom, the conduction bands have minima at a point near k = (0, 0.2, 0) (2 valleys), at the zone-boundary point k = (0.5, 0, 0.5) (one valley, 0.06 eV higher), at the zone-boundary point k = (0.5, 0.5, 0.5) (one valley, 0.16 eV higher), at the zone-boundary point k = (0.5, 0, 0.5) (one valley, 0.17 eV higher) and further off at other points. Here k is in the reciprocal axes of the conventional cell. Near the conduction band's bottom the fit misses one of HSE06's own levels by 29 meV, so a valley there may be only the fit's, and the electrons' masses and coefficients may be well off. Valleys with a barrier of under 15 meV between them count as one.", "The highest power factor is sought among the dopings of 10¹⁷ to 10²¹ per cm³ that give the coefficient the carriers' own sign, and leave the Fermi level within 0.5 eV of the gap. At 600 and 900 K it is still rising at one of those limits."], "on_the_method": {"known_error": "In our only tests with gaps over 1 eV in r²SCAN, on three oxides and TiCoSb, whose gaps reach 2.2 eV, it fell short of all 14 measured coefficients, typically by a third."}}, "run_times": {"this_property": ["r²SCAN+SOC single point with band energies, 7 runs (16 atoms, 48 k-points): from 16 s (bands at 10 k-points) to 44 s (bands at 79 k-points) on 16 vCPUs (AMD EPYC), summing to 3.2 min.", "Gaussian-process model of a hybrid's correction to the bands, 4 runs: 2 to 4 s each on 4 vCPUs, summing to 11 s.", "HSE06+SOC single point with band energies, 3 runs (16 atoms, 24 k-points, light settings): from 4.5 min (bands at 12 k-points) to 6.0 min (bands at 18 k-points) on 16 vCPUs (AMD EPYC), summing to 16 min.", "BoltzTraP2, band interpolation and Boltzmann transport (16 atoms, 32 bands, 203 irreducible k-points): 12 s on 4 vCPUs (AMD EPYC).", "BoltzTraP2, band interpolation and search for valleys (16 atoms, 32 bands, 203 irreducible k-points): 4 s on 4 vCPUs (AMD EPYC).", "Together these used 5.0 vCPU-hours."]}}